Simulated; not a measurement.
{"formula": "Zn2P2S6", "space_group": "C2/m", "property": "the gap and the moments in HISS, a hybrid with two range separations", "method": {"name": "a middle-range hybrid, starting from the crystal as relaxed in r²SCAN+rVV10", "program": "dft", "run_in": "HISS", "in_general": "HISS has exact exchange only at middle range (Lucero et al., 2012). Spin–orbit coupling and zero-point motion are left out. Allowing for those, in our tests it usually beat HSE06 in main-group semiconductors above 1.5 eV (tetrahedral ones mostly within 0.3), copper and silver halides, and wide-gap ionic crystals, though there it stays too narrow. Narrower gaps were too wide, and transition-metal oxides' by up to 3 eV. The DFT code gives the levels and the moments, and our own scripts find the band edges among them.", "caveats": ["The authors of HISS fitted its three parameters partly to the band gaps of a small set of solids, and this crystal may have been among them."]}, "notes": ["The DFT code calculated the crystal as relaxed in r²SCAN+rVV10, with no atom moved, in HISS, which has exact exchange only at middle range, on PBE: at most 36%, where two electrons are 0.8 Å apart, and none where they meet or are far apart."], "values": {"band_gap_by_HISS_in_eV": 3.77, "excess_of_the_least_direct_gap_over_the_band_gap_by_HISS_in_eV": 0.31}, "structure": {"cell": {"a": 5.946, "b": 10.297, "c": 6.758, "beta": 106.93}, "sites": [["Zn", "4g", 0, 0.1674, 0], ["P", "4i", 0.4434, 0, 0.8303], ["S", "4i", 0.2505, 0, 0.2462], ["S", "8j", 0.2474, 0.3345, 0.2474]], "relaxed_in": "r²SCAN+rVV10", "starting_structure": "a calculated one from the Materials Project"}, "notes_on_the_results": {"notes": ["Band gap (HISS): 3.77 eV, indirect, from a point near k = (0.33, 1, −0.4) to Γ. The least direct gap is 4.08 eV, at a point near k = (0.27, 1, −0.32). r²SCAN+rVV10's own gap is 2.51 eV, and its least direct gap is 2.82 eV. Here k is in the reciprocal axes of the conventional cell."]}, "run_times": {"this_calculation": ["HISS single point with band energies (10 atoms, 48 k-points, bands at 8 k-points): 60 s on 16 vCPUs (AMD EPYC)."]}}